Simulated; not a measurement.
{"formula": "MgSiO3", "space_group": "R-3", "property": "electronic permittivity and Born charges", "method": {"name": "HSE06 perturbation theory, with the ions held, on the structure from r²SCAN", "program": "dft", "known_error": "In our tests of HSE06 on 19 crystals without moments, the electronic permittivity was typically 2% from the measured one, and at worst 35% too low."}, "notes": ["The indices and the reflectance, at normal incidence, hold well below the gap and above the vibrations, and the polarisability is by Clausius and Mossotti's relation. A single permittivity is a mean over directions, and the single index and the reflectance follow from the mean electronic permittivity. The principal indices are listed lowest first, and the birefringence is their spread.", "Tensors have x along a and y in the plane of a and b, and a Born tensor is that of the atom at its site's listed position, with a row for each direction of the field.", "The structure's stability wasn't tested in HSE06.", "The remaining notes are on the crystal's structure and ground state.", "The gap in r²SCAN is typically 20 to 30% too narrow, by our tests."], "structure": {"cell": {"a": 4.731, "c": 13.562}, "sites": [["Mg", "6c", 0, 0, 0.1404], ["Si", "6c", 0, 0, 0.3422], ["O", "18f", 0.0113, 0.3807, 0.9264]], "relaxed_in": "r²SCAN", "starting_structure": "a calculated one from the Materials Project"}, "values": {"electronic_permittivity": 2.97, "refractive_index": 1.72, "principal_refractive_indices": [1.705, 1.733, 1.733], "birefringence": 0.028, "reflectance_below_the_gap": 0.071, "electronic_polarisability_Å3_per_formula_unit": 4.15, "electronic_permittivity_tensor": [[3.0, 0, 0], [0, 3.0, 0], [0, 0, 2.91]], "born_charges_e": [{"site": "Mg", "mean": 2.14, "tensor": [[2.04, 0.04, 0], [-0.04, 2.04, 0], [0, 0, 2.34]]}, {"site": "Si", "mean": 3.61, "tensor": [[3.87, -0.02, 0], [0.02, 3.87, 0], [0, 0, 3.09]]}, {"site": "O", "mean": -1.92, "tensor": [[-2.12, -0.28, 0.18], [-0.27, -1.82, -0.16], [0.24, -0.18, -1.81]]}]}, "measured": ["Measured on MgSiO3 (Pbca): electronic permittivity 2.66 (along c, 60 K, polarised infrared reflectance).", "Measured on MgSiO3 (Pbca): electronic permittivity 2.76 (along a, 60 K, polarised infrared reflectance).", "Measured on MgSiO3 (Pbca): electronic permittivity 2.69 (along b, 60 K, polarised infrared reflectance).", "Measured on MgSiO3 (amorphous): refractive index 1.5802 (at 589 nm, glass).", "Measured on MgSiO3 (clinoenstatite): refractive index 1.654 (at 589 nm, single listed index).", "Measured on MgSiO3 (clinoenstatite): refractive index 1.66 (at 589 nm, single value).", "Measured on MgSiO3 (enstatite, Pbca): size of the birefringence 0.009 (single crystal, at 589 nm, natural mineral, gamma minus alpha).", "Measured on MgSiO3 (enstatite, Pbca): size of the birefringence 0.01 (at 589 nm)."], "ground_state": {"method": "r²SCAN", "program": "dft", "energy_above_hull_meV_per_atom": 109, "magnetic_order": "none"}, "notes_on_the_results": {"notes": ["The remaining notes are on the crystal's structure and ground state.", "The crystal lies 109 meV per atom above another structure of this formula, a measured one (COD 1548551) in space group P2_1/c."]}, "run_times": {"this_property": ["HSE06 single point (10 atoms, 3×3×3 k-mesh): 6 s on 16 vCPUs (AMD EPYC).", "HSE06 DFPT permittivity and Born charges with their ground state (10 atoms, 3×3×3 k-mesh, 4×4×4 k-mesh for the field's response in a reduced basis, 6×6×6 k-mesh for the sum of the electric susceptibility, 3×3×3 k-mesh for the exact exchange in that response): 4.8 min on 16 vCPUs (AMD EPYC).", "Together these used 78 vCPU-minutes."]}}